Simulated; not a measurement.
{"formula": "TmH3", "space_group": "P-3c1", "property": "quasiparticle band gap", "method": {"name": "G₀W₀ from HSE06, without phonons or spin–orbit coupling", "program": "our DFT code"}, "notes": ["The 4f electrons of Tm are held in the core, so this is the gap between the other bands, and any 4f level inside it is missed. There is no harder PAW file with that core, so every run has the usual one for Tm.", "Our DFT code gives the quasiparticle levels, and our own scripts extrapolate them in plane waves and k-points and interpolate them onto a denser mesh of k-points.", "The remaining notes are on the crystal's structure and ground state.", "Tm is calculated as trivalent, with its 4f electrons held in the core, so their moment and levels are left out. Its PAW file is pslibrary's, regenerated with an added f projector that was set by agreement with VASP.", "Tm's empty 4f level may really lie below the conduction band, and narrow the gap."], "caution": "Some of these results are doubtful; see the notes after them.", "structure": {"cell": {"a": 6.173, "c": 6.453}, "sites": [["Tm", "6f", 0.3376, 0, 0.25], ["H", "2a", 0, 0, 0.25], ["H", "4d", "1/3", "2/3", 0.1878], ["H", "12g", 0.0326, 0.3532, 0.9097]], "relaxed_in": "r²SCAN", "starting_structure": "a calculated one from the Materials Project"}, "values": {"band_gap_eV": 0.98, "gap_type": "direct", "valence_top_at": "Γ", "conduction_bottom_at": "Γ", "least_direct_gap_eV": 0.98, "numerical_error_eV": 0.06, "quasiparticle_weight_at_valence_top": 0.81, "quasiparticle_weight_at_conduction_bottom": 0.83, "gap_between_the_same_states_in_HSE06_eV": 0.15, "gap_between_the_same_states_with_bare_exchange_eV": 5.7}, "ground_state": {"method": "r²SCAN", "program": "our DFT code", "energy_above_hull_meV_per_atom": 0, "band_gap_eV": 0.0, "magnetic_order_without_4f_moments": "none"}, "notes_on_the_results": {"notes": ["On 64 k-points, with the screening and the empty bands cut off at 100 eV, G₀W₀'s gap is an unconverged 0.75 eV. Extrapolating the mesh, from 36 and 64 points, changes that by 0.00 eV. Extrapolating the basis, by runs with harder PAW files and cutoffs of up to 260 eV on a coarser mesh, and by a remainder that is fitted to higher cutoffs in small cells, changes it by +0.23 eV. The numerical error is about ±0.06 eV, mostly from the basis.", "A gap as narrow as HSE06's screens too strongly, and one step of GW from it is unreliable.", "The remaining notes are on the crystal's structure and ground state.", "The ground state's bands, in r²SCAN, touch or overlap only slightly, and that functional can close a real gap."], "on_the_method": {"known_error": "We have no test from so narrow a gap in HSE06, and in our tests on six crystals whose gaps in r²SCAN are too narrow to start from, G₀W₀ from HSE06 without spin–orbit coupling was 0.1 to 0.5 eV wider than the measured gap."}}, "run_times": {"this_property": ["Our DFT code, G₀W₀@HSE06 quasiparticle energies with their ground state, 5 runs (24 atoms): from 13 s (36 k-points, 526 bands, 100 eV screening cutoff) to 65 s (9 k-points, 562 bands, 105 eV screening cutoff) on 16 vCPUs, summing to 3.5 min.", "Our DFT code, G₀W₀@HSE06 quasiparticle energies with their ground state (24 atoms, 9 k-points, 526 bands, 100 eV screening cutoff): 28 s on 4 vCPUs (Intel Xeon).", "Our DFT code, r²SCAN single point with band energies (24 atoms, 5×5×5 k-mesh, bands at 13 k-points): 10 s on 4 vCPUs (Intel Xeon).", "Together these used 59 vCPU-minutes."]}}